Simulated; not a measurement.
{"formula": "Y4CuAg3", "space_group": "P4/mmm", "property": "relaxed structure and formation energy", "method": {"name": "r²SCAN", "program": "dft", "known_error": "On alloys and other crystals with few anions or none in our tests, it missed measured formation enthalpies by 0.05 eV per atom and volumes by 1.5% on average. Its competing phases and elements may have used any of our builds. Put on one zero, their energies agreed within 0.13 meV per atom in nine of ten, but about one magnetic run in fifty ended in another state."}, "notes": ["A learned potential took the relaxation's first steps, and DFT finished it. No distortion of lower symmetry was looked for, except any that an order of spins or orbitals brings, so the crystal may be unstable against one.", "The hull is built from a list of measured and predicted phases of these elements, in the same method. Most of those were relaxed by a learned potential and then loosely by DFT, which in a few left the potential's cell as it was.", "In our tests the cohesive energies of 22 transition metals missed by 0.4 eV per atom on average, and a compound carries its elements' errors in proportion.", "The states at the Fermi level are averaged over about 0.1 eV.", "A label such as Y1 counts that element's sites, in the structure's order.", "The formation energy is relative to hcp Y (ferromagnetic in r²SCAN, unlike the real metal; the moments lower that metal by about 40 meV per Y atom), fcc Cu and fcc Ag.", "Our list of phases has no other structure of this formula, so none was compared."], "values": {"formation_energy_eV_per_atom": -0.295, "energy_above_hull_meV_per_atom": 8, "cohesive_energy_eV_per_atom": 3.92, "band_gap_eV": 0.0, "states_at_fermi_level_per_eV_per_atom": 0.55, "unenhanced_sommerfeld_coefficient_mJ_per_K2_per_mol_of_atoms": 1.3, "density_g_per_cm3": 6.68, "volume_Å3_per_atom": 23.07, "magnetic_order": "none", "dimensions_of_bonding": 3, "is_polar": false, "nearest_neighbours_Å": {"Y–Cu": 3.04, "Y–Ag": 3.13}, "neighbours": {"Y1": "4 Cu at 3.04 Å, 4 Ag at 3.14 Å and 6 Y (1 at 3.35, 4 at 3.58 and 1 at 3.69 Å)", "Y2": "8 Ag at 3.13 Å and 6 Y (4 at 3.58, 1 at 3.67 and 1 at 3.69 Å)", "Cu": "8 Y at 3.04 Å and 2 Ag at 3.53 Å", "Ag1": "8 Y at 3.13 Å and 6 Ag (4 at 3.58 and 2 at 3.67 Å)", "Ag2": "8 Y (4 at 3.13 and 4 at 3.14 Å), 1 Cu at 3.53 Å and 5 Ag (4 at 3.58 and 1 at 3.67 Å)"}, "shortest_distances_of_other_pairs_Å": {"Cu–Cu": 3.58}, "lowest_mixture_of_other_formulas": [{"formula": "YAg", "space_group": "Pm-3m", "share_of_atoms": 0.75, "formation_energy_eV_per_atom": -0.323, "structure_is_from": "the Materials Project"}, {"formula": "YCu", "space_group": "Pnma", "share_of_atoms": 0.25, "formation_energy_eV_per_atom": -0.242, "structure_is_from": "the Materials Project"}], "energy_above_that_mixture_meV_per_atom": 8}, "structure": {"cell": {"a": 3.58, "c": 14.402}, "sites": [["Y", "2g", 0, 0, 0.1163], ["Y", "2g", 0, 0, 0.3726], ["Cu", "1c", 0.5, 0.5, 0], ["Ag", "1d", 0.5, 0.5, 0.5], ["Ag", "2h", 0.5, 0.5, 0.2452]], "relaxed_in": "r²SCAN", "before_relaxation": {"source": "a calculated one from the Alexandria database", "space_group": "P4/mmm", "cell": {"a": 3.602, "c": 14.498}, "sites": [["Y", "2g", 0, 0, 0.1159], ["Y", "2g", 0, 0, 0.3722], ["Cu", "1c", 0.5, 0.5, 0], ["Ag", "1d", 0.5, 0.5, 0.5], ["Ag", "2h", 0.5, 0.5, 0.2451]]}}, "notes_on_the_results": {"notes": ["The relaxed crystal is itself among the listed phases, one from Alexandria.", "No lower state came from starting with parallel or opposed spins."]}, "run_times": {"relaxation_and_ground_state": ["The learned potential PET-MAD, first guess at the structure, which DFT may not use (8 atoms): 10 s on 4 vCPUs (AMD EPYC).", "r²SCAN single point, 12 runs: from 9 s (8 atoms, 200 k-points, light settings) to 31 s (16 atoms, 100 k-points, spin-polarised, light settings) on 4 vCPUs (AMD EPYC), summing to 3.3 min.", "r²SCAN relaxation (8 atoms, 256 k-points, 4 steps): 20 s on 4 vCPUs (AMD EPYC).", "r²SCAN single point with band energies (8 atoms, 256 k-points, bands at 141 k-points): 12 s on 16 vCPUs (AMD EPYC).", "Together these used 19 vCPU-minutes."]}}